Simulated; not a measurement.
{"formula": "HfTi2CuN", "space_group": "P4/mmm", "property": "magnetic moments under pressure", "method": {"name": "r²SCAN, from cells of slightly less and more volume with the shape and atoms relaxed, at 0 K", "program": "dft", "known_error": "In our tests of r²SCAN on three strongly magnetic metals, the net moment's fall with pressure was within 12% of the measured one in two of them, but three times too small in YFe₂, and in 29 crystals whose d ln m/d ln V was 1 or more, another meta-GGA found no magnetic order in half, and typically differed by a factor of two in the rest."}, "notes": ["The values leave out spin–orbit coupling."], "caution": "The crystal's structure or ground state is in some doubt; see the notes after the results.", "values": {"log_moment_slope_with_log_volume": 3.35, "hydrostatic_bulk_modulus_GPa": 175}, "structure": {"cell": {"a": 4.063, "c": 4.366}, "sites": [["Hf", "1a", 0, 0, 0], ["Ti", "2e", 0, 0.5, 0.5], ["Cu", "1c", 0.5, 0.5, 0], ["N", "1b", 0, 0, 0.5]], "relaxed_in": "r²SCAN", "starting_structure": "a calculated one from the Alexandria database"}, "ground_state": {"method": "r²SCAN", "program": "dft", "energy_above_hull_meV_per_atom": 92, "magnetic_order": "antiferromagnetic", "kind_of_order_is_decided_in_this_method": false}, "notes_on_the_results": {"notes": ["With 2% less and more volume (steps of 0.02 in ln V), and the shape and atoms relaxed, in the same magnetic order, the pressure changes by +3.64 and −3.35 GPa, which is a bulk modulus of 175 GPa. Each 1% of volume changes a by 0.33% and c by 0.35%.", "The integral of the spin density's size, which is 0.20 μB per atom, changes by −7.04% when squeezed and by +6.35% when stretched, so d ln m/d ln V is 3.35.", "The remaining notes are on the crystal's structure and ground state.", "The magnetic order is undecided, since the lowest states are too close to rank with confidence. DFT often gives a metal weak moments that the real one lacks, so this one's may not be real."]}, "run_times": {"this_property": ["r²SCAN relaxation in a fixed cell, 7 runs (10 atoms, 576 k-points, spin-polarised, 1 step): 19 to 39 s each on 16 vCPUs (Intel Xeon), summing to 3.4 min."]}}